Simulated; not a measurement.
{"formula": "CoNi4", "space_group": "R-3m", "property": "thermal expansion", "method": {"name": "the quasi-harmonic approximation to first order (Grüneisen's relation), by finite displacements in r²SCAN", "program": "The DFT code for the forces and stresses, with our own scripts for the phonons and their sums", "known_error": "In our test of r²SCAN on 24 metals, mostly elements, the mean coefficient near 300 K was typically 10% from the measured one, and nine in ten were within 27%, while along an axis r²SCAN and PBEsol differed by up to 7 × 10⁻⁶/K in seven metals, and by 17 in a layered one."}, "notes": ["The phonons are frozen waves at 7 special wavevectors, in supercells of up to 20 atoms, with the crystal pulled and pushed by up to 0.8%.", "The modes and the stiffness are kept as at 0 K, so above 300 K a real crystal's coefficient usually rises further than these do.", "The full quasi-harmonic approximation, which lets the crystal soften as it swells, is no surer than the first order. Here the full approximation takes each frequency as a straight line in the strain. In our test on seven cubic crystals, a fifth to a third of its rise over the first-order value came from that simplification.", "The listed modes are at the volume of 0 K, and their Grüneisen parameters are for pressure from all sides. A single mode's is less sure than a group's, above all at a low frequency.", "In a metal the axes are much less sure than their mean.", "Left out are defects, melting and other changes of phase, and any anharmonicity beyond the modes' shift with strain.", "The spins are held in their order of 0 K at every temperature, so the change of volume as that order is lost, as in Invar, is left out too, as is their heat capacity.", "In our test the first-order coefficient in plain r²SCAN was 15% too low for Ti, and 11% for Cu.", "Heat's excitation of an ion's low-lying d or f levels isn't calculated, so where such levels are unequally filled the axes can be far off.", "In our test of r²SCAN on magnetic metals, the mean coefficient was 1% too high for Fe, 18% too high for Co, 19% too low for Ni (against values from memory), and 2.4 times the measured one for Cr, which is near its Néel point.", "A mean coefficient is over the directions, and at one temperature unless a range is named. The bulk moduli are Reuss's bound. Those at 0 and 300 K are the static lattice's at those temperatures' volumes, so they have only the softening that comes from swelling. The modes are grouped by frequency, and their Grüneisen parameters are weighted by heat capacity. Those, the thermal pressures and any compliances are at the volume of 0 K with zero-point motion, and the mean coefficient is the thermal pressure over three times the modulus there.", "Wavevectors q are in the reciprocal axes of the conventional cell.", "The remaining notes are on the crystal's structure and ground state.", "r²SCAN puts the magnetic metals Cr, Fe and Co too low in energy beside many of their compounds, so one that has been made can seem unstable, most of all where that element is among its competing phases.", "r²SCAN can give a metal moments that are too large, or that the real one lacks, and can choose the wrong order."], "values": {"mean_linear_expansion_at_300_K_1e-6_per_K": 11.4, "expansion_by_axis_at_300_K_1e-6_per_K": {"a": 11.8, "b": 11.8, "c": 10.5}, "thermal_pressure_by_axis_at_300_K_MPa_per_K": {"a": 7.5, "b": 7.5, "c": 6.9}, "compliances_at_0_K_per_TPa": {"S11 + S12": 2.11, "S13": -0.58, "S33": 2.79}, "mean_linear_expansion_by_temperature_1e-6_per_K": {"100 K": 6.1, "200 K": 10.2, "300 K": 11.4, "400 K": 11.8, "500 K": 12.1, "700 K": 12.4, "1000 K": 12.6, "1300 K": 12.7}, "mean_linear_expansion_from_300_to_1000_K_1e-6_per_K": 12.2, "fully_quasi_harmonic_expansion_at_300_K_1e-6_per_K": 12.1, "electrons_part_of_expansion_1e-6_per_K": 0.1, "mean_gruneisen_parameter_at_300_K": 1.96, "mean_frequency_by_third_of_the_modes_cm-1": {"lowest": 144, "middle": 209, "highest": 264}, "gruneisen_parameter_by_third_of_the_modes": {"lowest": 1.8, "middle": 2.0, "highest": 2.3}, "part_of_mean_expansion_by_third_of_the_modes_1e-6_per_K": {"lowest": 3.4, "middle": 3.7, "highest": 4.1}, "thermal_pressure_at_300_K_MPa_per_K": 7.3, "zero_point_swelling_percent_of_volume": 0.56, "volume_at_300_K_Å3_per_atom": 10.68, "density_at_300_K_g_per_cm3": 9.13, "static_bulk_modulus_GPa": 219, "bulk_modulus_at_0_K_GPa": 214, "bulk_modulus_at_300_K_GPa": 208, "heat_capacity_at_constant_pressure_at_300_K_J_per_K_mol_atoms": 24.2, "specific_heat_at_300_K_J_per_g_K": 0.412, "electrons_part_of_heat_capacity_J_per_K_mol_atoms": 0.8, "calculated_wavevectors": [{"at": "q = (0, 0, 3/2)", "percent_of_zone": 6.2, "modes_as_cm-1_and_gruneisen_parameter": [[47, 2.2], [47, 2.2], [50, 1.4], [50, 1.4], [106, 2.0], [107, 2.1], [117, 1.7], [117, 1.7], [121, 1.7], [121, 1.7], [144, 1.7], [144, 1.7], [251, 2.36], [260, 2.12], [295, 2.41]]}, {"at": "q = (0, 1/4, 5/4)", "percent_of_zone": 25.0, "modes_as_cm-1_and_gruneisen_parameter": [[108, 1.6], [109, 1.6], [144, 1.6], [146, 1.8], [147, 1.8], [173, 1.92], [182, 1.73], [196, 2.09], [202, 1.87], [217, 2.09], [223, 2.13], [231, 2.14], [258, 2.26], [263, 2.24], [270, 2.37]]}, {"at": "q = (1/4, 0, 1)", "percent_of_zone": 12.5, "modes_as_cm-1_and_gruneisen_parameter": [[111, 1.6], [127, 1.7], [133, 1.8], [133, 1.8], [155, 1.6], [172, 1.94], [183, 1.74], [187, 1.83], [211, 2.14], [211, 2.13], [220, 2.03], [239, 2.19], [254, 2.21], [262, 2.22], [273, 2.37]]}, {"at": "q = (1/2, 0, 1/2)", "percent_of_zone": 6.2, "modes_as_cm-1_and_gruneisen_parameter": [[135, 2.1], [154, 1.6], [169, 1.8], [182, 1.75], [199, 2.1], [201, 1.88], [203, 1.92], [212, 1.84], [220, 1.86], [224, 1.96], [269, 2.46], [283, 2.32], [283, 2.32], [287, 2.27], [295, 2.41]]}, {"at": "q = (0, 1/2, 1)", "percent_of_zone": 12.5, "modes_as_cm-1_and_gruneisen_parameter": [[137, 2.2], [162, 1.6], [163, 1.8], [172, 1.73], [186, 1.91], [200, 1.75], [212, 1.86], [216, 1.88], [220, 2.2], [230, 1.87], [267, 2.39], [279, 2.28], [288, 2.39], [289, 2.29], [292, 2.38]]}, {"at": "q = (1/4, 1/4, 3/4)", "percent_of_zone": 25.0, "modes_as_cm-1_and_gruneisen_parameter": [[159, 1.7], [177, 1.84], [189, 1.85], [198, 2.05], [205, 1.99], [208, 2.01], [211, 2.12], [217, 1.97], [228, 2.13], [243, 2.32], [251, 2.41], [263, 2.28], [267, 2.28], [273, 2.32], [274, 2.28]]}, {"at": "q = (1/4, 1/4, 3/2)", "percent_of_zone": 12.5, "modes_as_cm-1_and_gruneisen_parameter": [[167, 1.8], [168, 1.7], [191, 1.97], [197, 1.81], [204, 2.1], [206, 2.02], [213, 2.19], [219, 2.17], [224, 1.88], [247, 2.42], [250, 2.28], [263, 2.29], [269, 2.31], [271, 2.33], [274, 2.26]]}]}, "structure": {"cell": {"a": 2.456, "c": 30.306}, "sites": [["Co", "3a", 0, 0, 0], ["Ni", "6c", 0, 0, 0.1998], ["Ni", "6c", 0, 0, 0.4]], "relaxed_in": "r²SCAN", "starting_structure": "a calculated one from the Alexandria database"}, "ground_state": {"method": "r²SCAN", "program": "dft", "energy_above_hull_meV_per_atom": 14, "magnetic_order": "ferromagnetic"}, "notes_on_the_results": {"notes": ["As a check, a set that samples the zone more coarsely (one special wavevector, in a supercell of 20 atoms) gives a mean coefficient of 11.0 × 10⁻⁶/K and a mean Grüneisen parameter of 1.89, both at 300 K. Along an axis the two sets' coefficients differ by up to 0.5 × 10⁻⁶/K. Both sets were chosen by the learned potential PET-OMat, which gives 12.1 × 10⁻⁶/K for the mean coefficient at 300 K, on a structure that the potential relaxed and DFT didn't.", "In the coarser set of wavevectors, the Grüneisen parameters of the groups of modes differ by up to 0.09, and their mean frequencies by up to 9%.", "No mode at these wavevectors has a negative Grüneisen parameter.", "In DFT the crystal has no imaginary mode at the wavevectors that were calculated for these numbers, near the volume that zero-point motion gives it. The electrons are smeared by 0.25 eV, which can hide an instability that comes from states near the Fermi level. The crystal is stable throughout the zone in the learned potential PET-OMat, on a structure that the potential relaxed and DFT didn't.", "A separate calculation of its harmonic spectrum, by frozen waves, found no imaginary mode at its own wavevectors."]}, "run_times": {"this_property": ["The learned potential PET-OMat, relaxation, and quasi-harmonic phonons in supercells (5-atom unit cell): 48 s on 4 vCPUs (AMD EPYC).", "r²SCAN single point, 14 runs (5 atoms, 1,600 k-points, spin-polarised): 19 to 31 s each on 4 vCPUs (AMD EPYC), summing to 5.5 min.", "r²SCAN single point, 156 runs (spin-polarised): from 19 s (10 atoms, 288 k-points) to 2.6 min (20 atoms, 144 k-points, 539 eV cutoff) on 16 vCPUs, summing to 2.6 h.", "Together these used 41 vCPU-hours."]}}